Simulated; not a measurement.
{"formula": "YRhTe", "space_group": "F-43m", "property": "lattice thermal conductivity", "of": {"temperature_K": 300}, "method": {"name": "the phonons' Boltzmann equation with three-phonon, four-phonon and isotope scattering, and wave-like tunnelling between branches, on forces from r²SCAN", "program": "The DFT code, phono3py 4.13 and FourPhonon 1.3, with our own scripts for the force constants", "known_error": "In our test of r²SCAN near 300 K on 44 crystals that are bonded in three dimensions, it lay typically 13% above single crystals' measured values and 50% above polycrystals', and one in ten was off by a factor of 2."}, "notes": ["The crystal is taken as perfectly ordered, and any mixing of its elements on one kind of site, as in a solid solution, would usually lower the conductivity, and greatly if their masses differ widely.", "The conductivity is a mean over directions, for the perfect lattice as it is at 0 K, whether or not that survives to this temperature.", "The force constants were fitted to the forces in 78 randomly displaced supercells, with Born charges found by perturbation theory with r²SCAN.", "The strongest bonds set the cubic forces' share, which says little of a loosely held atom.", "The carriers' medians are weighted by the heat that each mode carries, and that of the free path needn't be the product of the other two. These medians follow whichever modes still carry the heat, so more scattering can raise them.", "Branches are counted from the lowest at each wavevector.", "The phonons' mesh has 4,913 wavevectors, and a listed mode's share of the heat is that of all its equivalent wavevectors together. The modes nearest Γ also stand for the longer waves that the mesh misses, so their shares, and those of the lowest frequencies, depend on the mesh.", "Tunnelling between branches is in the conductivity, and is left out of the shares of the heat and of the medians.", "The grains' walls are taken to scatter every phonon.", "Wavevectors q are in the reciprocal axes of the conventional cell.", "The values leave out spin–orbit coupling."], "caution": "The crystal's structure or ground state is in some doubt; see the notes after the results.", "values": {"conductivity_W_per_m_K": 7.2, "isotopically_pure_conductivity_W_per_m_K": 7.3, "conductivity_in_100_nm_grains_W_per_m_K": 5.1, "frequency_below_which_heat_is_carried_in_100_nm_grains_cm-1": {"50%": 86, "90%": 126}, "percent_of_heat_by_the_lowest_three_branches_in_100_nm_grains": 84, "lattice_thermal_diffusivity_mm2_per_s": 4.2, "isochoric_heat_capacity_MJ_per_m3_K": 1.74, "heat_carriers": {"median_free_path_nm": 26, "median_speed_km_per_s": 2.3, "median_lifetime_ps": 10, "percent_of_heat_capacity_that_carries_half_the_heat": 3.4}, "frequency_below_which_heat_is_carried_cm-1": {"50%": 77, "90%": 122}, "percent_of_heat_by_frequency_cm-1": {"0 to 20": 5, "20 to 40": 21, "40 to 60": 11, "60 to 80": 17, "80 to 100": 19, "100 to 120": 15, "120 to 140": 6, "over 140": 5}, "percent_of_heat_by_branch": {"1": 21, "2": 28, "3": 40, "4": 3, "5": 3, "6": 2, "7 to 9": 4}, "modes_that_carry_the_most_heat": [{"branch": 3, "at": "q = (2/17, 0, 0)", "equivalent_wavevectors": 6, "frequency_cm-1": 29, "speed_km_per_s": 4.7, "lifetime_ps": 130, "percent_of_heat": 5.2}, {"branch": 3, "at": "q = (1/17, 1/17, 1/17)", "equivalent_wavevectors": 8, "frequency_cm-1": 24, "speed_km_per_s": 4.6, "lifetime_ps": 76, "percent_of_heat": 3.9}, {"branch": 3, "at": "q = (3/17, 1/17, 1/17)", "equivalent_wavevectors": 24, "frequency_cm-1": 46, "speed_km_per_s": 4.5, "lifetime_ps": 16, "percent_of_heat": 1.7}, {"branch": 2, "at": "q = (1/17, 1/17, 1/17)", "equivalent_wavevectors": 8, "frequency_cm-1": 13, "speed_km_per_s": 2.5, "lifetime_ps": 110, "percent_of_heat": 1.7}, {"branch": 1, "at": "q = (1/17, 1/17, 1/17)", "equivalent_wavevectors": 8, "frequency_cm-1": 13, "speed_km_per_s": 2.5, "lifetime_ps": 110, "percent_of_heat": 1.7}, {"branch": 2, "at": "q = (3/17, 3/17, 1/17)", "equivalent_wavevectors": 24, "frequency_cm-1": 34, "speed_km_per_s": 2.5, "lifetime_ps": 56, "percent_of_heat": 1.7}, {"branch": 3, "at": "q = (5/17, 3/17, 1/17)", "equivalent_wavevectors": 48, "frequency_cm-1": 79, "speed_km_per_s": 3.8, "lifetime_ps": 9.8, "percent_of_heat": 1.3}, {"branch": 3, "at": "q = (2/17, 2/17, 0)", "equivalent_wavevectors": 12, "frequency_cm-1": 39, "speed_km_per_s": 4.5, "lifetime_ps": 22, "percent_of_heat": 1.3}], "heat_capacity_weighted_anharmonic_linewidth_percent_of_frequency": 0.72, "cubic_forces_at_classical_thermal_displacements_percent_of_harmonic": 16, "four_phonon_percent_of_heat_carrying_phonons_scattering": 12, "tunnelling_percent_of_conductivity": 1}, "structure": {"cell": {"a": 6.501}, "sites": [["Y", "4a", 0, 0, 0], ["Rh", "4c", 0.25, 0.25, 0.25], ["Te", "4b", 0.5, 0.5, 0.5]], "relaxed_in": "r²SCAN", "starting_structure": "a calculated one from the Alexandria database"}, "ground_state": {"method": "r²SCAN", "program": "dft", "energy_above_hull_meV_per_atom": 0, "magnetic_order": "none"}, "notes_on_the_results": {"notes": ["The conductivity would be 17% higher without four-phonon scattering, and unchanged in the relaxation-time approximation.", "Our own correction for the longest sound waves, which phono3py's mesh samples poorly, gives 7% of the conductivity.", "By the fitted force constants, the lowest optical mode at Γ is 137 cm⁻¹, with 53% of its kinetic energy on Rh and 47% on Te; and the lowest mode of the waves that double the cell, at L, is 85 cm⁻¹, moving the atoms mostly across the wavevector, with 63% of its kinetic energy on Rh, 19% on Te and 18% on Y.", "A separate calculation of its harmonic spectrum, by frozen waves, found no imaginary mode at its own wavevectors.", "The remaining notes are on the crystal's structure and ground state.", "Without spin–orbit coupling, a narrow gap in r²SCAN of a compound of Sb, Te, Hg or Tl can be too wide as well as too narrow."]}, "run_times": {"this_property": ["Drawing of randomly displaced supercells: 1 s on 4 vCPUs (Intel Xeon).", "r²SCAN single point, 76 runs: from 14 s (18 atoms, 12 k-points) to 59 s (27 atoms, 16 k-points) on 4 vCPUs, summing to 34 min.", "r²SCAN single point, 6 runs (30 atoms): from 15 s (16 k-points) to 28 s (30 k-points) on 16 vCPUs, summing to 2.0 min.", "r²SCAN DFPT permittivity and Born charges with their ground state (3 atoms, 8×8×8 k-mesh, 11×11×11 k-mesh for the density and further k-points of its own for the field's response): 85 s on 4 vCPUs (AMD EPYC).", "phono3py and FourPhonon, phonon Boltzmann transport with three-phonon scattering and randomly sampled four-phonon processes, after a fit of force constants to given forces (3 atoms, 4,913 three-phonon q-points): 86 s on 16 vCPUs (AMD EPYC).", "Together these used 3.3 vCPU-hours."]}}